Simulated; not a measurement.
{"formula": "Si3N4", "crystal": "β-Si3N4", "space_group": "P6_3/m", "property": "how much a point defect lowers the lattice thermal conductivity", "of": {"defect": "S on N's site", "site": "2c (0.3333, 0.6667, 0.25)", "charge": -1, "unpaired_electrons": 0, "guest's_distance_from_that_site_in_r²SCAN_Å": 0.23, "masses_amu": {"S": 32.1, "N": 14.0}, "1e20_per_cm3_as_percent_of_the_atoms": 0.1}, "series": ["Defects on N's site in β-Si3N4, at a charge of −1, as scatterers of heat", "S on N's site in β-Si3N4, at each charge, as a scatterer of heat", "S on N's site in different crystals, at a charge of −1, as a scatterer of heat"], "method": {"programs": "VASP 6.6.1 for the forces, phono3py 4.13 for three-phonon scattering and the Boltzmann equation, FourPhonon 1.3 for four-phonon scattering, and our own scripts for the sum over the three lowest branches, isotope scattering (by Tamura's formula), relaxations, force constants and T-matrix", "steps": ["The defect's spin and starting structure were taken from a separate search of ours in VASP, among several structures. By that search's energies in r²SCAN, set against HSE06's band edges, this is its stable charge for Fermi levels from 3.96 to 5.77 eV above the valence-band top, in a gap of 5.77 eV.", "It was relaxed in r²SCAN in supercells of 84 and 210 sites, and from r²SCAN's structure in HSE06 and in PBEsol in 84, each at that method's own lattice constants, in a uniform background charge. Its distances and stretching constants are given for the large supercell in r²SCAN, and for the small one in the other two.", "In each of those, force constants were calculated for the guest and its first neighbours, and for any far-moved or spin-bearing atoms and their neighbours, by moves of ±0.02 Å, with symmetry used for equivalent atoms. In r²SCAN's small supercell that was done for the nearest 21 atoms, out to about the second neighbours, and every method takes the outer ones' part from there. HSE06 and PBEsol take the change from the small supercell to the large one from r²SCAN. Further out, to about 9 Å, the change in the force constants comes from the defect's strain and the pure crystal's third-order constants.", "Each phonon's rate of scattering is the T-matrix's, which holds to all orders for one defect in an endless crystal (after Mingo and others, 2010). It's averaged over the defect's orientations, multiplied by the concentration, and added to the phonon's other rates. A rate that is given for a frequency is a weighted mean over the phonons within about 12% of it, each scaled to it as the fourth power (or within about 20% and as the square, for the pure crystal's). So near a sharp resonance it can be far from the rate at that very frequency. Mass and bonds interfere, so their separate parts don't add up to the whole. A resonance here is a frequency at which one scattering channel's phase shift rises through an odd multiple of π/2, where that channel scatters as strongly as it can. It may be sharp or very broad, and is counted only if the shift goes on by at least 0.1π before it falls back. The shifts are found with the crystal's spectrum smoothed over about 0.2% of its highest frequency, so a resonance that needs a sharper feature of that spectrum, such as a flat band's edge, isn't counted. In 200 tests on coarser grids of frequencies and wavevectors, 96% gave the same result within 3%. In the others the lowest resonance moved by up to 60%, or was found on only one grid.", "The pure crystal was relaxed in each method, at 0 K and with no thermal expansion. HSE06's was relaxed in r²SCAN with the hybrid's change in the forces and stress added, as found in a supercell of 84 atoms.", "Its harmonic force constants come from moving each atom by ±0.02 Å, in r²SCAN in a supercell of 210 atoms. HSE06's and PBEsol's are those, plus the method's own difference from r²SCAN in 84 atoms. Each supercell has one k-point, away from Γ, and a cutoff of 420 eV. The dipoles' long-range part has VASP's Born charges in PBEsol, and the electronic permittivity in r²SCAN from our DFT code. It's multiplied by 1.01 in HSE06 and 0.93 in PBEsol, as fitted to their distant force constants.", "Its third- and fourth-order constants were fitted to the forces in small, randomly shaken supercells, in r²SCAN and in PBEsol. HSE06 has no fit of its own. It takes r²SCAN's, with the third order multiplied by 1.01, the ratio of the two methods' cubic forces in one shaken supercell.", "The conductivity is the lattice's alone, with three-phonon, four-phonon and natural isotope scattering, and is a mean over directions unless one is named. Relaxation times were summed over a mesh of 1,701 wavevectors, except in the three lowest branches, which our own script summed over 6,000 distinct ones that crowd towards Γ. There the three- and four-phonon rates are interpolated, with the three-phonon ones near Γ calculated on meshes two and four times as fine. For longer waves than were calculated, both are taken to fall as the square of the frequency. What the full solution of the Boltzmann equation adds to the relaxation times' result was taken from a mesh of 275 wavevectors, and the tunnelling between branches was added."], "known_error": "This method missed our pass mark against measurements at 300 K. For 11 impurities that give few free carriers, r²SCAN's added thermal resistivity is typically off by a factor of 1.6, either way, where the mark was 1.5. The worst three are off by 2.5 to 3, and the conductivity itself typically by 22%. Of 21 pairs of their samples that differ clearly, 15 are in the right order. A twelfth impurity gave no result. It's much worse for dopants that give free carriers. For five in Si, 3C-SiC and GaN, the measured added resistivity is typically four times r²SCAN's, and can be far more, probably because the carriers' own scattering is left out. So these values aren't those of a crystal with that many free carriers. The change in the force constants is cut off beyond the nearest atoms, in every method alike. Against r²SCAN's own forces for a frozen sound wave, on ten dopants, that put the bonds' part of the scattering off by about 10% in the middle of the acoustic band, and by a typical factor of 1.5 (2.7 at worst) at the lowest frequencies tested, either way. Against published calculations of 12 defects, r²SCAN's added resistivity is within 40% for nine. For three shallow dopants it's about two to four times smaller than theirs, which we haven't explained."}, "results": {"r²SCAN": {"mean_conductivity_at_300_K_without_free_carriers_W_per_m_K": {"pure": 208, "1e17 per cm³": 208, "1e18 per cm³": 204, "1e19 per cm³": 179, "1e20 per cm³": 106, "1e21 per cm³": 46.5}, "defects_per_cm3_that_lower_it_by": {"a tenth": 6.5e+18, "half": 1.1e+20}, "with_1e20_defects_per_cm3": {"fall_at_300_K_percent": 49, "added_thermal_resistivity_at_300_K_m_K_per_kW": 4.6, "conductivity_at_300_K_with_part_of_the_scattering_W_per_m_K": {"the change of mass alone": 171, "the change of the bonds alone": 117}, "other_conductivities_W_per_m_K": {"across c, at 300 K": {"pure": 143, "with_defects": 81.2}, "along c, at 300 K": {"pure": 337, "with_defects": 156}, "at 200 K": {"pure": 395, "with_defects": 163}, "at 400 K": {"pure": 137, "with_defects": 80.4}, "at 600 K": {"pure": 80.8, "with_defects": 55.5}, "with boundaries that limit free paths to 20 nm, at 300 K": {"pure": 25.1, "with_defects": 17.1}, "with boundaries that limit free paths to 100 nm, at 300 K": {"pure": 66.8, "with_defects": 33.5}, "with boundaries that limit free paths to 1000 nm, at 300 K": {"pure": 143, "with_defects": 63.0}}, "below_which_half_of_the_heat_is_carried_by_relaxation_times_at_300_K": {"frequency_THz": {"pure": 5.0}, "free_path_nm": {"pure": 260}}, "mean_scattering_rates_of_phonons_at_300_K_per_ns": {"2 THz": {"by_the_defects": 0.58, "by_their_mass_alone": 0.055, "by_their_bonds_alone": 0.52, "in_the_pure_crystal": 5.8}, "3 THz": {"by_the_defects": 7.7, "by_their_mass_alone": 0.4, "by_their_bonds_alone": 7.6, "in_the_pure_crystal": 13}, "4 THz": {"by_the_defects": 12, "by_their_mass_alone": 0.91, "by_their_bonds_alone": 9.5, "in_the_pure_crystal": 17}, "6 THz": {"by_the_defects": 180, "by_their_mass_alone": 11, "by_their_bonds_alone": 140, "in_the_pure_crystal": 37}, "8 THz": {"by_the_defects": 170, "by_their_mass_alone": 44, "by_their_bonds_alone": 140, "in_the_pure_crystal": 52}, "12 THz": {"by_the_defects": 140, "by_their_mass_alone": 25, "by_their_bonds_alone": 130, "in_the_pure_crystal": 86}}}, "lowest_resonance": {"frequency_THz": 5.1}, "the_guest's_neighbours": [{"to": "1 Si", "distance_Å": 2.03, "stretching_constant_eV_per_Å2": 17.1}, {"to": "1 Si", "distance_Å": 2.05, "stretching_constant_eV_per_Å2": 16.0}, {"to": "1 Si", "distance_Å": 3.08, "stretching_constant_eV_per_Å2": 0.9}], "N's_neighbours_in_the_pure_crystal": [{"to": "3 Si", "distance_Å": 1.73, "stretching_constant_eV_per_Å2": 16.2}], "principal_stiffnesses_against_moving_that_atom_alone_eV_per_Å2": {"S": [8.4, 22.6, 28.8], "N in the pure crystal": [10.6, 39.2, 39.2]}}, "HSE06": {"mean_conductivity_at_300_K_without_free_carriers_W_per_m_K": {"pure": 207, "1e17 per cm³": 207, "1e18 per cm³": 203, "1e19 per cm³": 178, "1e20 per cm³": 105, "1e21 per cm³": 45.8}, "defects_per_cm3_that_lower_it_by": {"a tenth": 6.4e+18, "half": 1e+20}, "with_1e20_defects_per_cm3": {"fall_at_300_K_percent": 49, "added_thermal_resistivity_at_300_K_m_K_per_kW": 4.7, "conductivity_at_300_K_with_part_of_the_scattering_W_per_m_K": {"the change of mass alone": 170, "the change of the bonds alone": 116}, "other_conductivities_W_per_m_K": {"across c, at 300 K": {"pure": 143, "with_defects": 80.4}, "along c, at 300 K": {"pure": 336, "with_defects": 154}, "at 200 K": {"pure": 391, "with_defects": 160}, "at 400 K": {"pure": 137, "with_defects": 79.9}, "at 600 K": {"pure": 81.0, "with_defects": 55.4}, "with boundaries that limit free paths to 20 nm, at 300 K": {"pure": 25.3, "with_defects": 17.3}, "with boundaries that limit free paths to 100 nm, at 300 K": {"pure": 67.2, "with_defects": 33.7}, "with boundaries that limit free paths to 1000 nm, at 300 K": {"pure": 143, "with_defects": 62.7}}, "below_which_half_of_the_heat_is_carried_by_relaxation_times_at_300_K": {"frequency_THz": {"pure": 5.0}, "free_path_nm": {"pure": 260}}, "mean_scattering_rates_of_phonons_at_300_K_per_ns": {"2 THz": {"by_the_defects": 0.58, "by_their_mass_alone": 0.055, "by_their_bonds_alone": 0.52, "in_the_pure_crystal": 6.0}, "3 THz": {"by_the_defects": 7.6, "by_their_mass_alone": 0.4, "by_their_bonds_alone": 7.5, "in_the_pure_crystal": 13}, "4 THz": {"by_the_defects": 12, "by_their_mass_alone": 0.91, "by_their_bonds_alone": 9.6, "in_the_pure_crystal": 17}, "6 THz": {"by_the_defects": 180, "by_their_mass_alone": 11, "by_their_bonds_alone": 140, "in_the_pure_crystal": 37}, "8 THz": {"by_the_defects": 170, "by_their_mass_alone": 44, "by_their_bonds_alone": 140, "in_the_pure_crystal": 53}, "12 THz": {"by_the_defects": 140, "by_their_mass_alone": 26, "by_their_bonds_alone": 130, "in_the_pure_crystal": 86}}}, "lowest_resonance": {"frequency_THz": 5.1}, "the_guest's_neighbours": [{"to": "1 Si", "distance_Å": 2.04, "stretching_constant_eV_per_Å2": 17.0}, {"to": "1 Si", "distance_Å": 2.05, "stretching_constant_eV_per_Å2": 16.0}, {"to": "1 Si", "distance_Å": 3.08, "stretching_constant_eV_per_Å2": 0.8}], "N's_neighbours_in_the_pure_crystal": [{"to": "3 Si", "distance_Å": 1.73, "stretching_constant_eV_per_Å2": 16.6}], "principal_stiffnesses_against_moving_that_atom_alone_eV_per_Å2": {"S": [8.3, 22.7, 28.8], "N in the pure crystal": [10.7, 40.0, 40.0]}}, "PBEsol": {"mean_conductivity_at_300_K_without_free_carriers_W_per_m_K": {"pure": 165, "1e17 per cm³": 164, "1e18 per cm³": 162, "1e19 per cm³": 143, "1e20 per cm³": 85.6, "1e21 per cm³": 36.9}, "defects_per_cm3_that_lower_it_by": {"a tenth": 7.1e+18, "half": 1.1e+20}, "with_1e20_defects_per_cm3": {"fall_at_300_K_percent": 48, "added_thermal_resistivity_at_300_K_m_K_per_kW": 5.6, "conductivity_at_300_K_with_part_of_the_scattering_W_per_m_K": {"the change of mass alone": 138, "the change of the bonds alone": 94.3}, "other_conductivities_W_per_m_K": {"across c, at 300 K": {"pure": 113, "with_defects": 65.0}, "along c, at 300 K": {"pure": 267, "with_defects": 127}, "at 200 K": {"pure": 306, "with_defects": 127}, "at 400 K": {"pure": 110, "with_defects": 65.7}, "at 600 K": {"pure": 65.5, "with_defects": 45.7}, "with boundaries that limit free paths to 20 nm, at 300 K": {"pure": 23.3, "with_defects": 16.0}, "with boundaries that limit free paths to 100 nm, at 300 K": {"pure": 59.0, "with_defects": 30.5}, "with boundaries that limit free paths to 1000 nm, at 300 K": {"pure": 118, "with_defects": 54.5}}, "below_which_half_of_the_heat_is_carried_by_relaxation_times_at_300_K": {"frequency_THz": {"pure": 4.9}, "free_path_nm": {"pure": 210}}, "mean_scattering_rates_of_phonons_at_300_K_per_ns": {"2 THz": {"by_the_defects": 0.85, "by_their_mass_alone": 0.068, "by_their_bonds_alone": 0.77, "in_the_pure_crystal": 7.8}, "3 THz": {"by_the_defects": 8.7, "by_their_mass_alone": 0.44, "by_their_bonds_alone": 8.3, "in_the_pure_crystal": 17}, "4 THz": {"by_the_defects": 15, "by_their_mass_alone": 1.0, "by_their_bonds_alone": 10, "in_the_pure_crystal": 21}, "6 THz": {"by_the_defects": 200, "by_their_mass_alone": 14, "by_their_bonds_alone": 140, "in_the_pure_crystal": 45}, "8 THz": {"by_the_defects": 160, "by_their_mass_alone": 39, "by_their_bonds_alone": 140, "in_the_pure_crystal": 66}, "12 THz": {"by_the_defects": 150, "by_their_mass_alone": 27, "by_their_bonds_alone": 130, "in_the_pure_crystal": 110}}}, "lowest_resonance": {"frequency_THz": 4.8}, "the_guest's_neighbours": [{"to": "1 Si", "distance_Å": 2.05, "stretching_constant_eV_per_Å2": 16.0}, {"to": "1 Si", "distance_Å": 2.06, "stretching_constant_eV_per_Å2": 15.1}, {"to": "1 Si", "distance_Å": 3.09, "stretching_constant_eV_per_Å2": 0.9}], "N's_neighbours_in_the_pure_crystal": [{"to": "3 Si", "distance_Å": 1.73, "stretching_constant_eV_per_Å2": 16.2}], "principal_stiffnesses_against_moving_that_atom_alone_eV_per_Å2": {"S": [7.3, 21.3, 26.2], "N in the pure crystal": [9.2, 37.8, 37.8]}}}, "agreement": "At 300 K, 1e20 of these defects per cm³ lower the mean conductivity by 49% in r²SCAN, 49% in HSE06 and 48% in PBEsol. So the methods roughly agree on the added resistivity, whose largest value is 1.22 times the smallest. Beside that of the N that it replaces, the guest's mean stiffness is 33% lower in r²SCAN, 34% lower in HSE06 and 35% lower in PBEsol. In every method the change of the bonds alone scatters more than that of mass. The lowest resonance is at 5.1 THz in r²SCAN, 5.1 THz in HSE06 and 4.8 THz in PBEsol.", "structure": {"host": {"cell_in_Å": {"r²SCAN": {"a": 7.605, "c": 2.906}, "HSE06": {"a": 7.598, "c": 2.902}, "PBEsol": {"a": 7.626, "c": 2.911}}, "sites_in_r²SCAN": [["Si", "6h", 0.1754, 0.406, 0.25], ["N", "2c", 0.3333, 0.6667, 0.25], ["N", "6h", 0.3303, 0.299, 0.25]], "starting_structure": "a measured one from the Crystallography Open Database"}, "the_guest's_place_in_r²SCAN_as_fractions_of_the_cell": [0.31, 0.632, 0.25], "nearby_atoms_in_r²SCAN_in_Å_from_the_guest_with_x_along_a_and_y_in_the_plane_of_a_and_b": [["S", 0.0, 0.0, 0.0], ["Si", -1.5, 1.38, 0.0], ["Si", 1.79, 1.0, 0.0], ["N", 1.53, -2.23, 0.0], ["N", -0.94, -2.24, 1.47], ["N", -0.94, -2.24, -1.47], ["N", -2.86, 0.32, 0.0], ["N", 0.04, 0.2, -2.91], ["N", 0.04, 0.2, 2.91], ["N", 2.56, 0.52, 1.47], ["N", 2.56, 0.52, -1.47], ["N", -1.43, 2.26, 1.48], ["N", -1.43, 2.26, -1.48], ["Si", -0.08, -3.08, 0.0], ["N", 1.51, 2.7, 0.0], ["Si", -0.17, -1.55, -2.83], ["Si", -0.17, -1.55, 2.83]]}, "notes": {"on all the methods": ["These values are for this defect alone, spread at random, with no clusters or precipitates. The higher concentrations may be far more than the crystal can dissolve.", "A charged defect comes with free carriers or with other defects that balance its charge, and their own scattering is left out, as is any heat that carriers conduct. For a shallow dopant, the free carriers can scatter more than the dopant does.", "The charge's pull on the ions is included only within the supercell. In 16 tests in r²SCAN, carrying it on to 11 Å by Coulomb's law typically raised the added resistivity by about 10% (from −4 to +21%), so it's probably a little low here, unless other charges screen that pull. The rates at the lowest frequencies typically rose by half, and at most nearly threefold, while some others fell. In 56 more tests it moved the lowest resonance by over 10% in about a tenth, and at most by a factor of two.", "In r²SCAN the defect has less symmetry in the small supercell than in the large one. So where HSE06 and PBEsol split neighbours or stiffnesses that are alike in r²SCAN, that's probably their small supercell's doing.", "Spin–orbit coupling is left out.", "In r²SCAN, the added resistivity at 1e20 per cm³ changes by 1% without the finest mesh of wavevectors, by relaxation times, and by 1.1% if the second neighbours' own force constants come from the strain alone.", "Our conductivity of pure β-Si3N4 is about twice the measured one in r²SCAN and HSE06, and 1.5 times in PBEsol. Li and others (1999) found 69 W/(m K) across c and 180 along it, in single grains of a ceramic, and Tatsumi, Togo and Tanaka (arXiv:1612.08480), who quote that, calculated nearly the same. We haven't explained the gap, though fresh force constants in PBEsol gave our own value again within 5%. So our conductivities, and the shares by which defects lower them, may be much too high.", "The pure crystal's own force constants and scattering rates were calculated once beforehand, in 600 core-hours, which the runs below leave out.", "VASP prints its BRMIX warning once in a charged cell's first, rough run, since that starts from neutral atoms' density. That one is harmless."]}, "run_times": ["r²SCAN relaxation in VASP (84 atoms): 409 s on 16 vCPUs (AMD EPYC).", "r²SCAN force constants in VASP, 3 runs (84 atoms): 1,286 to 1,600 s each on 16 vCPUs (AMD EPYC, Intel Xeon).", "the change in the force constants, and the supercell's stability, 4 runs: 2 s each on 4 vCPUs (AMD EPYC, Intel Xeon).", "r²SCAN relaxation in VASP (210 atoms): 1,108 s on 32 vCPUs (AMD EPYC).", "r²SCAN force constants in VASP, 6 runs (210 atoms): 966 to 1,736 s each on 32 vCPUs (AMD EPYC, Intel Xeon).", "the T-matrix, and the Boltzmann equation in phono3py, 3 runs: 150 to 190 s each on 16 vCPUs (AMD EPYC, Intel Xeon).", "the scattering's phase shifts, for any resonances, 3 runs: 68 to 96 s each on 16 vCPUs (AMD EPYC, Intel Xeon).", "HSE06 relaxation in VASP (84 atoms): 555 s on 16 vCPUs (AMD EPYC).", "HSE06 force constants in VASP, 4 runs (84 atoms): 906 to 1,636 s each on 16 vCPUs (AMD EPYC, Intel Xeon).", "PBEsol relaxation in VASP (84 atoms): 120 s on 16 vCPUs (Intel Xeon).", "PBEsol force constants in VASP (84 atoms): 891 s on 16 vCPUs (AMD EPYC)."]}